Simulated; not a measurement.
{"series": "ZrCp2Cl2* + H* → ZrCp2Cl* + HCl* (Cp is cyclopentadienyl, C5H5), on the clean faces of conductors", "what_changes": "the face", "about": "These values are gathered from the members' own records, and the series may have further members that aren't given here. A pair of members is compared in the methods that have both. The methods disagree on it if two put it in opposite orders, each by more than any stated margin, and it's otherwise too close to tell if one is within that margin. Signs are counted likewise. A percentage is null where the mean size is within the margin. Agreement between methods doesn't show that they're right.", "quantities": [{"quantity": "the reaction's energy, in eV", "methods_and_checks": ["Plane-wave PAW DFT. rev-vdW-DF2 made the structures and vibrations, from starts that learned potentials proposed, and r²SCAN+rVV10, optB88-vdW and RPBE are single points on those structures. optB88-vdW is close kin to rev-vdW-DF2, so their agreement shows little, and RPBE has no dispersion, so it binds large fragments too weakly. A star marks what is adsorbed. Each fragment is alone in its cell on a clean face, where a film that grows is crowded and rough. Energies are electronic, with no zero-point energy unless they say so. Against 9 binding energies of H, O and small molecules on Ru, Rh and Ir, derived from measurements, the mean absolute error was 0.33 eV (29% of the mean size) in rev-vdW-DF2, 0.49 (43%) in r²SCAN+rVV10, 0.33 (29%) in optB88-vdW and 0.29 (25%) in RPBE. In rev-vdW-DF2, all of them were too strong. RPBE's error is mostly that of NH₃ and two alkanes, which it binds too weakly or not at all. In rev-vdW-DF2, 7 differences between them of over 0.2 eV (0.61 on average) were 25% off, and 100% had the right sign. So rev-vdW-DF2 missed our pass mark (0.2 eV and 25%, with differences under 50% off and 85% right in sign). Trends between faces are barely tested. No measured case had a halogen, a precursor or a large ligand, or was on Mo or a compound. In all 26 whole reactions that were checked against tabulated enthalpies (of metal halides, carbonyls and RuO₄), all four methods put the way from the gaseous precursor to the film too far uphill, by a mean 1.6 to 1.9 eV a molecule (47% to 57% of the mean size). Their spread doesn't show this error, and how it's shared among the steps is unknown."], "members": [{"member": "D0₂₃-ZrAl₃(110)", "note": "ZrCp2Cl2* is taken as it lands from the gas, with no full bond from its Zr to the slab. A form with one may be much lower, and may be the one in which it lands on another face.", "rev-vdW-DF2": 1.31, "r²SCAN+rVV10": 1.5, "optB88-vdW": 1.38, "RPBE": 1.37}, {"member": "ZrSi₂(021)", "r²SCAN+rVV10": 1.76, "optB88-vdW": 1.71, "RPBE": 1.33}]}, {"quantity": "the barrier, as the rise from the reactants to the highest of them, the top and the products, in eV", "methods_and_checks": ["Plane-wave PAW DFT. rev-vdW-DF2 made the structures and vibrations, from starts that learned potentials proposed, and r²SCAN+rVV10, optB88-vdW and RPBE are single points on those structures. optB88-vdW is close kin to rev-vdW-DF2, so their agreement shows little, and RPBE has no dispersion, so it binds large fragments too weakly. A star marks what is adsorbed. Each fragment is alone in its cell on a clean face, where a film that grows is crowded and rough. Energies are electronic, with no zero-point energy unless they say so. Against 15 barriers of small molecules on Ru, Rh, Ir and NiAl, derived from measurements (three are those of functionals that match molecular beams, one of them RPBE), the mean absolute error was 0.41 eV (46% of the mean size) in rev-vdW-DF2, 0.50 (55%) in r²SCAN+rVV10, 0.35 (39%) in optB88-vdW and 0.16 (18%) in RPBE. On average rev-vdW-DF2 put the 7 from the gas 0.56 eV (77%) too low, the 5 splittings on the surface 0.29 eV (31%) too low and the 3 recombinations 0.28 eV (22%) too high. In rev-vdW-DF2, 29 differences between them of over 0.2 eV (0.87 on average) were 58% off, and 86% had the right sign. So rev-vdW-DF2 missed our pass mark (0.2 eV and 25%, with differences under 50% off and 85% right in sign). RPBE met it. Trends between faces are barely tested. No measured case had a halogen, a precursor or a large ligand, or was on Mo or a silicide. In all 26 whole reactions that were checked against tabulated enthalpies (of metal halides, carbonyls and RuO₄), all four methods put the way from the gaseous precursor to the film too far uphill, by a mean 1.6 to 1.9 eV a molecule (47% to 57% of the mean size). Their spread doesn't show this error, and how it's shared among the steps is unknown."], "members": [{"member": "D0₂₃-ZrAl₃(110)", "note": "On the lowest proposed path DFT couldn't converge this step's saddle, so the barrier is only an estimate, which may be too high or too low. ZrCp2Cl2* is taken as it lands from the gas, with no full bond from its Zr to the slab. A form with one may be much lower, and may be the one in which it lands on another face. ", "r²SCAN+rVV10": 1.81, "optB88-vdW": 1.71, "RPBE": 1.8}, {"member": "ZrSi₂(021)", "rev-vdW-DF2": 1.92, "r²SCAN+rVV10": 2.0, "optB88-vdW": 1.94, "RPBE": 1.68}]}]}